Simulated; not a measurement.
{"formula": "Ag2PbRhF8", "space_group": "P2/m", "property": "relaxed structure and formation energy", "method": {"name": "r²SCAN", "program": "dft", "known_error": "On oxides and halides in our tests, it missed measured formation enthalpies by 0.07 eV per atom and volumes by 1% on average. Its competing phases and elements may have used any of our builds. Put on one zero, their energies agreed within 0.13 meV per atom in nine of ten, but about one magnetic run in fifty ended in another state."}, "notes": ["A learned potential took the relaxation's first steps, and DFT finished it. No distortion of lower symmetry was looked for, except any that an order of spins or orbitals brings, so the crystal may be unstable against one.", "The values with spin–orbit coupling rest on a further run, with no atom moved and the spins started along c. All the others leave it out. In our tests on four compounds of Pb, formation energies lay 0.12 eV per atom below measured enthalpies on average without the coupling, and 0.03 below with it.", "The hull is built from a list of measured and predicted phases of these elements, in the same method. Most of those were relaxed by a learned potential and then loosely by DFT, which in a few left the potential's cell as it was.", "In our tests the cohesive energies of 22 transition metals missed by 0.4 eV per atom on average, and a compound carries its elements' errors in proportion.", "Without spin–orbit coupling, which lowers free atoms of Tl, Pb, Bi and Po, the cohesive energy is too high.", "The states at the Fermi level are averaged over about 0.1 eV.", "A label such as F1 counts that element's sites, in the structure's order.", "The formation energy is relative to fcc Ag, fcc Pb, fcc Rh and F₂ molecules.", "Our list of phases has no other structure of this formula, so none was compared.", "Without a U, r²SCAN can turn an insulating oxide or halide with moments into a metal.", "r²SCAN can give a metal moments that are too large, or that the real one lacks, and can choose the wrong order."], "structure": {"cell": {"a": 4.371, "b": 7.369, "c": 5.416, "beta": 97.58}, "sites": [["Ag", "2i", 0, 0.2564, 0], ["Pb", "1g", 0.5, 0, 0.5], ["Rh", "1h", 0.5, 0.5, 0.5], ["F", "2m", -0.0109, 0, 0.2451], ["F", "2n", 0.1121, 0.5, 0.2784], ["F", "4o", 0.407, 0.2998, 0.7189]], "relaxed_in": "r²SCAN", "before_relaxation": {"source": "a calculated one from the Alexandria database", "space_group": "P2/m", "cell": {"a": 4.565, "b": 7.412, "c": 5.565, "beta": 95.93}, "sites": [["Ag", "2i", 0, 0.2568, 0], ["Pb", "1g", 0.5, 0, 0.5], ["Rh", "1h", 0.5, 0.5, 0.5], ["F", "2m", 0.0284, 0, 0.2479], ["F", "2n", 0.1352, 0.5, 0.2746], ["F", "4o", 0.3872, 0.2984, 0.7096]]}}, "values": {"formation_energy_eV_per_atom": -1.773, "energy_above_hull_meV_per_atom": 34, "cohesive_energy_eV_per_atom": 3.53, "band_gap_eV": 0.0, "states_at_fermi_level_per_eV_per_atom": 0.44, "unenhanced_sommerfeld_coefficient_mJ_per_K2_per_mol_of_atoms": 1.03, "density_g_per_cm3": 6.51, "volume_Å3_per_atom": 14.41, "magnetic_order": "ferromagnetic", "kind_of_order_is_decided_in_this_method": true, "net_moment_μB_per_formula_unit": 1.0, "formation_energy_with_spin_orbit_eV_per_atom": -1.743, "band_gap_with_spin_orbit_eV": 0.0, "states_at_fermi_level_with_spin_orbit_per_eV_per_atom": 0.44, "dimensions_of_bonding": 3, "is_polar": false, "nearest_neighbours_Å": {"Rh–F": 1.94, "Ag–F": 2.31, "Pb–F": 2.47}, "neighbours": {"Ag": "8 F (6 at 2.31 to 2.51 and 2 at 2.85 Å) [distorted AgF₈ cube]", "Pb": "8 F (2 at 2.47, 4 at 2.56 and 2 at 2.69 Å)", "Rh": "6 F (2 at 1.94 and 4 at 1.97 Å) [RhF₆ octahedron, angles 82 to 98°]", "F1": "2 Ag at 2.31 Å and 2 Pb at 2.47 and 2.69 Å", "F2": "1 Rh at 1.94 Å and 2 Ag at 2.35 Å", "F3": "1 Rh at 1.97 Å, 2 Ag at 2.51 and 2.85 Å and 1 Pb at 2.56 Å"}, "shortest_distances_of_other_pairs_Å": {"Ag–Ag": 3.59, "Pb–Rh": 3.68, "Ag–Rh": 3.71, "Ag–Pb": 3.76}, "lowest_mixture_of_other_formulas": [{"formula": "Pb2RhF7", "space_group": "P2_1/c", "share_of_atoms": 0.417, "formation_energy_eV_per_atom": -2.298, "structure_is_from": "the Materials Project"}, {"formula": "Ag6RhF12", "space_group": "R-3", "share_of_atoms": 0.396, "formation_energy_eV_per_atom": -1.413, "structure_is_from": "Alexandria"}, {"formula": "Ag2RhF6", "space_group": "P4_2/mnm", "share_of_atoms": 0.188, "formation_energy_eV_per_atom": -1.543, "structure_is_from": "OQMD"}], "energy_above_that_mixture_meV_per_atom": 34}, "notes_on_the_results": {"notes": ["Through its 8 F, Ag shares edges with 4 Ag, 4 Pb and 2 Rh, and corners with 2 Rh. Through its 8 F, Pb shares edges with 8 Ag, 2 Pb and 2 Rh. Through its 6 F, Rh shares edges with 4 Ag and 2 Pb, and corners with 4 Ag.", "Its Fermi level lies about 0.3 eV below a gap of about 1.6 eV, with 1 hole between them for every 12 atoms."]}, "run_times": {"relaxation_and_ground_state": ["The learned potential PET-MAD, first guess at the structure, which DFT may not use (12 atoms): 18 s on 4 vCPUs (AMD EPYC).", "r²SCAN single point, 9 runs (12 atoms): from 15 s (120 k-points, light settings) to 37 s (120 k-points, spin-polarised, light settings) on 4 vCPUs (Intel Xeon), summing to 4.0 min.", "r²SCAN single point, 15 runs (24 atoms, spin-polarised, light settings): from 13 s to 42 s (both of those: 60 k-points) on 16 vCPUs (Intel Xeon), summing to 5.3 min.", "r²SCAN relaxation, 5 runs (spin-polarised): from 38 s (12 atoms, 224 k-points, 5 steps) to 1.9 min (24 atoms, 252 k-points, 5 steps) on 16 vCPUs, summing to 4.9 min.", "r²SCAN single point with band energies, 3 runs (12 atoms, 504 k-points, spin-polarised): from 33 s (bands at 31 k-points) to 68 s (bands at 386 k-points) on 16 vCPUs (Intel Xeon), summing to 2.6 min.", "r²SCAN single point with density of states (12 atoms, 126 k-points, 1,008-point k-mesh for the density of states, spin-polarised): 20 s on 16 vCPUs (Intel Xeon).", "r²SCAN+SOC single point with density of states (12 atoms, 126 k-points, 1,008-point k-mesh for the density of states): 70 s on 16 vCPUs (Intel Xeon).", "Together these used 4.1 vCPU-hours."]}}